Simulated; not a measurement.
{"formula": "CsGeBr3", "space_group": "R3m", "property": "relaxed structure and ground state", "method": {"name": "r²SCANh", "program": "dft", "in_general": "The crystal is relaxed with density functional theory in a plane-wave PAW code, using r²SCANh, a hybrid of r²SCAN with a tenth of exact exchange, with spin. DFT starts from a learned potential's guess (PET-MAD or PET-OMat) where that lies near the starting structure, and from the starting structure too where the guess goes far. A few collinear magnetic orders are tried wherever a moment survives, and the relaxation keeps the starting symmetry unless such an order lowers it. All this is at 0 K, for perfectly ordered crystals, without zero-point energy, spin–orbit coupling, a Hubbard U or long-range dispersion forces. Here r²SCAN relaxes each crystal first and searches its magnetic orders. r²SCANh then relaxes it again on a coarser k-mesh, and its energy is corrected to the usual mesh by the change that r²SCAN shows between the two. That leaves an error of about 2 meV per atom in an insulator, and up to 20 in a metal. Where both functionals give a crystal no moments and a gap of over 0.15 eV, and r²SCAN shows that the coarser mesh displaces its structure, that is corrected in the same way."}, "structure": {"cell": {"a": 7.967, "c": 10.168}, "sites": [["Cs", "3a", 0, 0, 0], ["Ge", "3a", 0, 0, 0.4742], ["Br", "9b", 0.1568, 0.8432, 0.3468]], "relaxed_in": "r²SCANh", "starting_structure": "a calculated one from the Materials Project", "before_relaxation": {"space_group": "R3m", "cell": {"a": 7.939, "c": 10.005}, "sites": [["Cs", "3a", 0, 0, 0], ["Ge", "3a", 0, 0, 0.4758], ["Br", "9b", 0.1589, 0.8411, 0.3452]]}}, "values": {"volume_Å3_per_atom": 37.26, "density_g_per_cm3": 3.97, "formation_energy_eV_per_atom": -1.257, "band_gap_eV": 2.18, "least_direct_gap_eV": 2.18, "magnetic_order": "none"}, "notes_on_the_results": {"notes": ["Relaxed CsGeBr₃: space group R3m, 5 atoms in the primitive cell, 37.26 Å³ per atom, 3.97 g/cm³", "Neighbours: Cs has 12 Br (6 at 3.99, 3 at 4.06 and 3 at 4.14 Å) [CsBr₁₂ cuboctahedron]. Ge has 6 Br (3 at 2.52 and 3 at 3.21 Å) [GeBr₃ trigonal pyramid]. Br has 2 Ge at 2.52 and 3.21 Å (170° apart) and 4 Cs (2 at 3.99, 1 at 4.06 and 1 at 4.14 Å).", "Formation energy: −1.257 eV per atom, from bcc Cs (space group Im-3m), Ge (space group Fd-3m) and solid Br₂ (space group Cmce).", "Magnetism: no moments.", "r²SCAN had relaxed the crystal to 36.71 Å³ per atom.", "Band gap (r²SCANh): 2.18 eV, direct, at the zone-boundary point k = (0, 0, 1.5). On this structure r²SCAN's gap is 1.71 eV, and direct. Here k is in the reciprocal axes of the conventional cell."]}, "run_times": {"this_calculation": ["r²SCAN single point, 3 runs (5 atoms): from 4 s (32 k-points) to 7 s (256 k-points) on 4 vCPUs (AMD EPYC), summing to 17 s.", "r²SCAN relaxation, 2 runs (5 atoms): 7 s (54 k-points, 7 steps) and 17 s (256 k-points, 6 steps) on 4 vCPUs (AMD EPYC).", "r²SCANh relaxation (5 atoms, 32 k-points, 6 steps): 14 s on 16 vCPUs (AMD EPYC).", "r²SCAN single point with band energies, 2 runs (5 atoms, 54 k-points): 5 s (bands at 16 k-points) and 8 s (bands at 51 k-points) on 4 vCPUs (AMD EPYC).", "r²SCANh single point (5 atoms, 54 k-points): 6 s on 16 vCPUs (AMD EPYC).", "Together these used 8.9 vCPU-minutes."]}}